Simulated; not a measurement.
{"material": "amorphous Ta₈₆Zr₁₄ oxide", "family": "amorphous high-κ oxides", "design": {"base": "Ta", "second": "Zr", "second_percent": 14, "third": null, "third_percent": 0, "fourth": null, "fourth_percent": 0, "nitrogen": 0}, "nominal_atomic_percent": {"O": 70.85, "Ta": 25.07, "Zr": 4.08}, "method": "One cell of this glass, which learned potentials quenched from the melt and DFT then relaxed. One cell's values scatter about the glass's. Springs kept the hot anions from pairing. So fast a quench leaves more disorder than a real glass has, and the composition may really crystallise or unmix. VASP then calculated the cells in r²SCAN+rVV10 at one k-point, without spin. A cell counts as relaxed if no force is over 0.15 eV/Å. A learned potential proposes how the ions follow a strain or a field, and directions in which it slides are pinned. That can leave one cell's modulus a fifth too high. The moduli are Voigt's averages, an upper bound. Neighbours are counted within 1.32 times the cation's usual distance to its three nearest anions, and their means are over the cations. The mean bond length averages each kind of bond's median. The formation energy is from the elements' crystals and molecules, whose runs had their own cutoff and k-meshes, with no correction. The electrons' responses are plain r²SCAN's. The spectrum is of independent electrons on a finer mesh, with the empty bands raised by HSE06's shift. Tauc's line is fitted where α is 30,000 to 200,000 per cm, and no gap is given where it ends well below the cells' lowest transitions. The index is at 633 nm, from ε∞ in a finite field, with that spectrum's dispersion.", "check_against_measurements": {"summary": "Against measurements on dense films and bulk glasses of oxides and oxynitrides, this method's mean error, and its root-mean-square error in a change, were: density 1% low and 5% (45 cases); Young's modulus 18% low and 21% (29 cases); index 1% high and 3% (34 cases); dielectric constant κ 3% low and 37% (76 cases); Tauc gap 13% low and 23% (31 cases, and 1 with no value). Over amorphous materials of all sorts, they were 1% high and 2% for 50 bond lengths, and 1% high and 13% for 53 coordination numbers. No formation energy or thermal conductivity was compared.", "properties": {"density": {"bar": "met", "least_change_taken_as_resolved": "12%"}, "Young's modulus": {"bar": "missed, with an error in a change of 21% (23% among films), against a bar of 11% and 64% for predicting no change", "least_change_taken_as_resolved": "26%"}, "refractive index": {"bar": "missed, with an error in a change of 4.1% among films, against a bar of 3.5% and 19% for predicting no change", "least_change_taken_as_resolved": "7%"}, "dielectric constant κ": {"bar": "missed, with an error in a change of 37% (45% among films), against a bar of 15% and 90% for predicting no change", "least_change_taken_as_resolved": "57%"}, "Tauc gap": {"bar": "missed, with an error in a change of 23%, against a bar of 9% and 39% for predicting no change", "least_change_taken_as_resolved": "26%"}, "mean bond length": {"bar": "missed, with an error in a change of 2.7% among films, against a bar of 2% and 22% for predicting no change", "least_change_taken_as_resolved": "4%"}, "mean coordination number": {"bar": "missed, with an error in a change of 13% (15% among films), against a bar of 10% and 69% for predicting no change", "least_change_taken_as_resolved": "17%"}}}, "atoms_in_the_cell": {"O": 68, "Ta": 24, "Zr": 4}, "density_g_per_cm3": 7.468, "youngs_modulus_gpa": 110.192, "mean_coordination": 5.893, "mean_bond_length_angstrom": 1.992, "formation_energy_ev_per_atom": -3.102, "bulk_modulus_gpa": 88.68, "shear_modulus_gpa": 42.614, "failures": [], "structure_from_the_learned_potential": {"cubic_cell_side_angstrom": 10.95, "positions_angstrom": {"O": [[7.935, 1.554, 2.795], [1.466, 1.774, 0.481], [6.204, 8.77, 8.765], [8.377, 5.521, 1.173], [6.373, 9.933, 0.919], [6.106, 1.56, 8.391], [9.99, 5.203, 6.529], [7.659, 7.816, 3.02], [2.199, 1.103, 7.908], [1.219, 10.92, 5.355], [1.651, 10.678, 2.038], [7.38, 6.283, 8.429], [4.081, 8.151, 9.781], [1.179, 2.669, 5.855], [2.051, 7.656, 1.775], [2.226, 8.877, 8.11], [6.801, 7.132, 10.906], [2.86, 5.588, 9.869], [8.579, 0.386, 7.373], [9.634, 3.067, 1.645], [5.786, 7.66, 6.399], [9.644, 5.177, 9.569], [8.325, 3.478, 7.8], [4.117, 6.309, 7.709], [4.271, 0.025, 2.107], [2.147, 9.17, 4.034], [10.871, 3.75, 3.793], [10.87, 9.893, 10.381], [6.921, 10.387, 3.919], [9.49, 6.218, 3.717], [0.959, 7.527, 10.503], [10.893, 1.272, 3.069], [10.682, 9.15, 2.22], [5.027, 8.764, 4.028], [4.541, 4.193, 4.214], [1.101, 4.464, 8.219], [4.223, 1.808, 6.239], [0.88, 4.838, 0.949], [8.486, 1.834, 10.216], [7.381, 9.523, 6.175], [3.589, 5.308, 1.501], [3.851, 2.502, 1.173], [8.428, 7.378, 5.877], [2.61, 9.921, 10.927], [4.409, 10.333, 7.614], [6.996, 4.097, 10.266], [10.517, 2.236, 8.075], [2.347, 3.482, 3.126], [5.767, 4.27, 6.343], [3.256, 8.194, 6.093], [6.306, 1.561, 0.873], [6.332, 6.294, 4.292], [0.937, 5.875, 4.786], [9.516, 10.408, 4.37], [6.281, 4.277, 1.973], [4.581, 7.973, 1.525], [0.032, 8.539, 4.873], [0.431, 7.525, 6.993], [3.993, 0.857, 10.038], [0.235, 10.196, 7.41], [2.912, 4.713, 6.157], [5.33, 2.016, 3.4], [3.836, 3.214, 8.517], [9.547, 1.759, 5.382], [3.499, 6.504, 4.025], [9.131, 8.359, 8.554], [8.103, 4.087, 3.893], [6.99, 1.697, 5.543]], "Ta": [[5.452, 2.741, 5.273], [10.269, 6.801, 5.353], [3.46, 8.084, 3.183], [7.798, 5.812, 2.989], [2.978, 4.768, 8.15], [4.202, 1.203, 8.211], [0.67, 1.135, 6.953], [6.122, 0.421, 2.336], [4.48, 3.8, 2.312], [1.014, 9.203, 0.773], [0.361, 10.367, 3.556], [9.295, 2.599, 3.713], [7.864, 5.664, 10.193], [3.029, 0.699, 0.75], [1.526, 8.999, 6.134], [6.759, 8.356, 4.592], [1.618, 4.123, 4.753], [7.953, 1.787, 8.457], [5.555, 8.485, 0.04], [8.178, 0.19, 5.435], [2.124, 6.091, 0.539], [4.197, 8.444, 7.881], [10.158, 4.182, 8.037], [7.556, 7.999, 7.646]], "Zr": [[7.733, 2.889, 0.902], [0.687, 2.968, 1.82], [4.754, 5.882, 5.659], [0.193, 8.633, 8.834]]}}, "structure_relaxed_by_dft": {"cubic_cell_side_angstrom": 10.882, "positions_angstrom": {"O": [[7.88, 1.544, 2.84], [1.466, 1.732, 0.394], [6.207, 8.74, 8.751], [8.259, 5.382, 1.153], [6.411, 9.903, 0.948], [6.114, 1.543, 8.358], [9.979, 5.151, 6.457], [7.611, 7.751, 2.974], [2.204, 1.08, 7.873], [1.226, 10.88, 5.297], [1.655, 10.603, 2.024], [7.272, 6.213, 8.331], [4.058, 8.13, 9.733], [1.299, 2.683, 5.826], [1.988, 7.638, 1.767], [2.24, 8.845, 8.023], [6.787, 7.102, 10.843], [2.907, 5.576, 9.88], [8.543, 0.358, 7.383], [9.523, 3.091, 1.709], [5.756, 7.635, 6.379], [9.579, 5.172, 9.522], [8.26, 3.504, 7.772], [4.169, 6.277, 7.747], [4.259, 0.013, 2.117], [2.168, 9.149, 4.023], [0.011, 3.663, 3.789], [10.739, 9.832, 10.276], [6.903, 10.318, 3.922], [9.419, 6.141, 3.644], [0.925, 7.474, 10.405], [10.766, 1.229, 3.005], [10.547, 9.118, 2.183], [5.004, 8.739, 4.019], [4.058, 4.075, 4.29], [1.118, 4.419, 8.281], [4.213, 1.779, 6.212], [0.802, 4.795, 0.917], [8.477, 1.881, 10.221], [7.327, 9.47, 6.161], [3.486, 5.279, 1.558], [3.875, 2.496, 1.036], [8.397, 7.33, 5.809], [2.54, 9.849, 10.819], [4.429, 10.263, 7.506], [6.866, 4.059, 10.196], [10.422, 2.209, 8.043], [2.296, 3.262, 2.938], [5.694, 4.322, 6.205], [3.244, 8.006, 6.05], [6.263, 1.59, 0.884], [6.237, 6.268, 4.271], [0.996, 5.776, 4.67], [9.47, 10.329, 4.409], [6.155, 4.332, 2.108], [4.573, 7.963, 1.465], [0.071, 8.446, 4.775], [0.444, 7.465, 6.907], [4.049, 0.734, 9.985], [0.244, 10.128, 7.311], [2.828, 4.833, 6.229], [5.256, 2.067, 3.373], [3.856, 3.162, 8.503], [9.572, 1.749, 5.415], [3.492, 6.506, 3.92], [9.098, 8.23, 8.506], [8.031, 4.07, 3.943], [6.964, 1.734, 5.524]], "Ta": [[5.391, 2.747, 5.234], [10.248, 6.69, 5.241], [3.477, 8.102, 3.097], [7.661, 5.744, 2.968], [3.003, 4.741, 8.178], [4.205, 1.18, 8.172], [0.678, 1.147, 6.88], [6.13, 0.42, 2.325], [4.332, 3.727, 2.304], [0.948, 9.146, 0.744], [0.35, 10.299, 3.522], [9.269, 2.621, 3.745], [7.779, 5.614, 10.093], [3.017, 0.667, 0.735], [1.545, 8.925, 6.051], [6.748, 8.316, 4.563], [1.815, 4.071, 4.661], [7.959, 1.804, 8.449], [5.586, 8.492, 10.861], [8.144, 0.215, 5.457], [2.049, 6.067, 0.557], [4.194, 8.387, 7.838], [10.123, 4.167, 8.001], [7.527, 7.928, 7.575]], "Zr": [[7.657, 2.947, 0.927], [0.637, 2.905, 1.735], [4.615, 5.95, 5.633], [0.206, 8.579, 8.739]]}}, "run_times": ["melt and quench on the learned potential PET-MAD-S 1.6 (with VASP's single points, to correct its pressure), 6 runs (96 to 103 atoms): 4,244 to 11,401 s each on 4 vCPUs (AMD EPYC, Intel Xeon).", "r²SCAN+rVV10 relaxation in VASP, 6 runs (96 to 103 atoms): 446 to 4,885 s each on 16 vCPUs (AMD EPYC).", "r²SCAN response to a field in VASP, 4 runs (96 to 103 atoms): 1,501 to 3,573 s each on 16 vCPUs (AMD EPYC, Intel Xeon).", "r²SCAN+rVV10 force constants in VASP, 4 runs (96 to 103 atoms): 532 to 1,486 s each on 16 vCPUs (AMD EPYC, Intel Xeon).", "r²SCAN+rVV10 elastic constants in VASP, 5 runs (96 to 103 atoms): 953 to 1,668 s each on 16 vCPUs (AMD EPYC).", "HSE06 levels in VASP, 4 runs (96 to 103 atoms): 275 to 493 s each on 16 vCPUs (AMD EPYC, Intel Xeon).", "r²SCAN optical spectrum in VASP, 4 runs (96 to 103 atoms): 546 to 1,001 s each on 16 vCPUs (AMD EPYC, Intel Xeon).", "r²SCAN response to a field in VASP (again, by damped steps, as the Born charges had missed their sum rule) (103 atoms): 3,042 s on 16 vCPUs (AMD EPYC).", "r²SCAN+rVV10 elastic constants in VASP, with no result: 953 s on 16 vCPUs (Intel Xeon)."]}